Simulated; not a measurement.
{"step": "MoF6* + H* → MoF5* + HF*", "face": "tetragonal MoSi₂(112)", "about": "Part of a network of reactions for the thermal atomic layer deposition of MoSi2 on itself. The slab was cut from the crystal at rev-vdW-DF2's lattice (a = 3.215, c = 7.867 Å), and is 8.3 Å thick, with its lowest 57% of atoms held and Si outermost. In rev-vdW-DF2 it had the lowest surface energy of 19 endings of 9 low-index faces that aren't polar, each in its smallest cell, at chemical potentials midway between those of the film's equilibria with its two neighbouring solids. In rev-vdW-DF2's tests of this slab with Cl, CO and an adatom, a finer k-mesh than the energies' moved an energy of adsorption by up to 0.02 eV (1.8%), a wider cell (where the site was the same) by 0.03 eV (2.3%), and more held layers by 0.09 eV (7.4%), where the percentages are of those energies' mean size. Its outer atoms shift off their symmetric places, in patterns that lie within 0.02 eV a cell of one another. The film is taken to be this form of the crystal, though it may grow in another, or be amorphous.", "method": "Plane-wave PAW DFT in our DFT code. rev-vdW-DF2 made the structures and vibrations, from starts that learned potentials proposed, and r²SCAN+rVV10, optB88-vdW and RPBE are single points on those structures. optB88-vdW is close kin to rev-vdW-DF2, so their agreement shows little, and RPBE has no dispersion, so it binds large fragments too weakly. A star marks what is adsorbed. Each fragment is alone in its cell on a clean face, where a film that grows is crowded and rough. Energies are electronic, with no zero-point energy unless they say so. The slab is Mo24Si60, with its lowest 48 atoms held, in a cell of 1.24 nm² by 27.5 Å, with a dipole correction. Its k-mesh is 2×2 shifted for structures and 3×3 for energies, which are extrapolated from a Gaussian smearing of 0.2 eV. Each energy had a search for lower electronic states. rev-vdW-DF2's also tested for a magnet, and the other methods have spin only where it found one. Wavenumbers are with the slab held still, so by the reduced mass the stretch of a bond to one of its atoms is too low, by up to about half where that atom is much the lighter. Reactants and products are each at their lowest found, and apart, from runs that aren't among those timed here. For a metal complex that any cycle doses, a whole silane, H2, O2, O3 and N2O, that is only among the forms in which it lands from the gas. Atoms count as bonded within 1.22 times the sum of their covalent radii plus 0.1 Å, and hollows of different stacking aren't told apart.", "search": "The learned potential PET-MAD began 36 scans and 80 guesses with the bonds half made, and refined the lowest. Another learned potential climbed from 32 copies of the lowest tops. DFT tried 2 of the lowest paths, and a lower one may exist. Moves between sites and conformers are taken to be faster than the step. One calculator jumped between all these structures, which is the likely cause of any warning on its trajectory's energy.", "known_errors": ["Against 15 barriers of small molecules on Ru, Rh, Ir and NiAl, derived from measurements (three are those of functionals that match molecular beams, one of them RPBE), the mean absolute error was 0.41 eV (46% of the mean size) in rev-vdW-DF2, 0.50 (55%) in r²SCAN+rVV10, 0.35 (39%) in optB88-vdW and 0.16 (18%) in RPBE. On average rev-vdW-DF2 put the 7 from the gas 0.56 eV (77%) too low, the 5 splittings on the surface 0.29 eV (31%) too low and the 3 recombinations 0.28 eV (22%) too high. In rev-vdW-DF2, 29 differences between them of over 0.2 eV (0.87 on average) were 58% off, and 86% had the right sign. So rev-vdW-DF2 missed our pass mark (0.2 eV and 25%, with differences under 50% off and 85% right in sign). RPBE met it. Trends between faces are barely tested. No measured case had a halogen, a precursor or a large ligand, or was on Mo or a silicide.", "In all 26 whole reactions that were checked against tabulated enthalpies (of metal halides, carbonyls and RuO₄), all four methods put the way from the gaseous precursor to the film too far uphill, by a mean 1.6 to 1.9 eV a molecule (47% to 57% of the mean size). Their spread doesn't show this error, and how it's shared among the steps is unknown.", "A random 162 steps were searched again on PET-MAD alone, about three times as hard and from another seed. In rev-vdW-DF2 its top was over 0.1 eV lower (about 14% of a typical barrier) in 24, and that much higher in 11. Only 10 of the lower ones were converged saddles that lead to the products, and those were at most 0.5 eV lower.", "As a test of the program alone, VASP made r²SCAN+rVV10 single points on the same structures for 1099 steps of smaller fragments without spin. Its barriers differed from our DFT code's by a mean 0.004 eV (0.6% of their mean size), and by at most 0.03."], "outcome": "On the lowest proposed path DFT couldn't converge this step's saddle, so the barrier is only an estimate, which may be too high or too low. The top is no stationary point: DFT relaxed it with its reacting coordinates held where PET-MAD's path was highest, and with springs on any other bond within the adsorbate that was about to part. ", "reaction_energy_eV": {"rev-vdW-DF2": 0.79, "r²SCAN+rVV10": 0.76, "optB88-vdW": 0.91, "RPBE": 1.04, "range": "0.28 eV, 32% of their mean size (0.15 eV without RPBE)", "signs": "agree"}, "in_rev-vdW-DF2": {"apart": {"MoF6*": "F to 1 Si (×2)", "H*": "H to 1 Si", "MoF5*": "Mo to 1 Mo and 2 Si; F to 1 Si (×3)", "HF*": "no bond to the slab"}, "at_the_top": {"bonds_to_the_slab_Å": {"Mo1–Si(s)": [2.6], "F2–Si(s)": [1.74]}, "own_bonds_Å": {"Mo1–F2": 2.33, "Mo1–F3": 1.84, "Mo1–F4": 1.91, "Mo1–F5": 1.85, "Mo1–F7": 1.9, "F6–H8": 0.95}, "bader_charge_e": -0.96, "bader_charges_e": {"Mo1": 2.26, "F2": -0.85, "F3": -0.56, "F4": -0.62, "F5": -0.55, "F6": -0.71, "F7": -0.62, "H8": 0.69}, "work_function_eV": {"clean": 4.58, "with_it": 5.43}, "moment_of_the_cell_μB": 0.96, "largest_move_of_a_slab_atom_Å": 0.34, "wavenumbers_cm-1": "17 28 30 39 48 81 94 100 112 124 164 174 205 218 229 246 298 446 468 538 613 634 671 3681", "structure_Å": "Mo1 0.00 0.00 2.63; F2 -2.05 0.16 1.53; F3 1.72 0.19 3.24; F4 0.23 -1.89 2.57; F5 -1.40 -0.28 3.82; F6 -3.15 -3.69 2.35; F7 -0.15 1.89 2.60; H8 -3.90 -4.22 2.13; Si(s) 0.56 -0.17 0.10; Si(s) -1.99 0.45 -0.18"}}, "notes": ["MoF6* is taken as it lands from the gas, with no full bond from its Mo to the slab. A form with one may be much lower, and may be the one in which it lands on another face.", "Past the top further bonds part, to give MoF3* + HF* + 2 F*, so the path doesn't end at the equation's products, and any backward rate follows only from detailed balance."], "run_times": ["a search for a fragment's poses with the learned potential PET-MAD (91 atoms): 348 s on 16 vCPUs (AMD EPYC).", "a search for a step's saddles with the learned potential PET-MAD (92 atoms): 4,147 s on 16 vCPUs (AMD EPYC).", "rev-vdW-DF2 search for a saddle and its ends in our DFT code, with the learned potential PET-MAD choosing the steps (92 atoms): 4,010 s on 16 vCPUs (AMD EPYC).", "rev-vdW-DF2 relaxation of a slab in our DFT code (84 atoms): 23 s on 16 vCPUs (AMD EPYC).", "rev-vdW-DF2 single point on a slab in our DFT code, with a search for lower electronic states, 3 runs (84 to 92 atoms): 18 to 300 s each on 16 vCPUs (AMD EPYC).", "r²SCAN+rVV10 single point on a slab in our DFT code, with a search for lower electronic states, 2 runs (84 to 92 atoms): 123 to 377 s each on 16 vCPUs (AMD EPYC).", "optB88-vdW single point on a slab in our DFT code, with a search for lower electronic states, 2 runs (84 to 92 atoms): 34 to 170 s each on 16 vCPUs (AMD EPYC).", "RPBE single point on a slab in our DFT code, with a search for lower electronic states, 2 runs (84 to 92 atoms): 23 to 164 s each on 16 vCPUs (AMD EPYC).", "searches for saddles and their ends with a learned potential, and not DFT (92 atoms): 40 s on one shared H100.", "rev-vdW-DF2 force constants of an adsorbate by finite differences in our DFT code, 2 runs (92 atoms): 482 to 530 s each on 16 vCPUs (AMD EPYC)."]}